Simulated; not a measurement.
{"material": "Cr(110) on AlN(11−20) (wurtzite structure)", "family": "metal films on covalent crystals", "design": {"metal": "Cr(110)", "substrate": "AlN(11-20)"}, "interface": "Cr(110) on AlN(11−20) (wurtzite structure)", "metal_structure": "bcc", "model": "A clean film on a clean face, at 0 K. It is strained to a common cell with at least six of its atoms to a layer, and never to a smaller one or a multiple of that, even where the two lattices match, so it usually meets the face at many different sites. The work of adhesion is the work to part them, or twice the metal's surface energy if that is less. The contact angle follows from it by the Young–Dupré equation.", "method": "r²SCAN+rVV10 with PAW at 450 eV, in our DFT code. The learned potential PET-MAD searched for the face's reconstruction and the film's placing, and DFT relaxed the lowest that it found, with the ceramic's lower half held and the film's outer layers rigid. There is no dipole correction. Each material's crystal and surface energy, and an insulator's band edges, were calculated once beforehand, and aren't among this design's timed runs.", "check_against_measurements": {"summary": "This method failed its check. The work of adhesion was compared with published wetting, mostly read at second hand. Nearly all is of liquid drops, whose works were divided by 0.78, the median ratio of the liquids' measured tensions to the calculated surface energies. On 27 pairs, changes were 0.65 J/m² off, where 0.45 was allowed and predicting none gives 0.61, and the values were 0.7 J/m² too high on average, perhaps because the measured faces were oxidised. Changes of metal on one crystal were 0.44 off, against 0.70, and changes of crystal 0.92, against 0.36. The angle was not scored, and the height and the barrier are unchecked. Only six of the listed crystals were compared, and no film of Sb, Bi or a compound.", "properties": {}}, "known_limit": "The work to part is the strained film's, while the metal's surface energy is the unstrained one. The contact angle, the cap on the work of adhesion and any interface energy therefore mix the two, and may be biased where the strain changes the film's area by over 5%, as it does in this cell. The size of that bias wasn't calculated.", "warnings": ["This method makes chromium far too magnetic, with 2.4 to 2.8 μB inside test films and a lattice constant of 2.945 Å in our DFT code, and 2.7 μB and 2.950 Å for the crystal in VASP, against a measured 0.62 μB and 2.884 Å (as quoted by Harris-Lee et al. 2021, arXiv:2103.02532). Held nonmagnetic, in cells of other strains, its surface energy was a quarter higher, and its work to part about 0.1 J/m² higher on three oxides and 1.0 higher on one nitride. So its values needn't be real chromium's.", "The pair was screened for reactions by a potential with no spin, which can miss this metal's."], "work_of_adhesion_J_per_m2": 2.52, "work_to_part_J_per_m2": 2.52, "work_to_part_before_sides_relax_J_per_m2": 3.07, "work_to_part_by_PET_MAD_J_per_m2": 2.58, "given_back_as_sides_relax_J_per_m2": {"film": 0.19, "ceramic": 0.36}, "contact_angle_degrees": 101, "metal_surface_energy_J_per_m2": 3.13, "ceramic_surface_energy_mean_of_both_faces_J_per_m2": 2.71, "first_layer_above_highest_ceramic_atom_angstrom": 1.94, "first_layer_to_nearest_ceramic_atom": {"Cr–Al": {"least_angstrom": 2.47, "mean_angstrom": 2.66, "film_atoms": 12, "film_atoms_near_the_least": 10, "near_means_within_angstrom": 0.35}, "Cr–N": {"least_angstrom": 2.01, "mean_angstrom": 2.51, "film_atoms": 12, "film_atoms_near_the_least": 7, "near_means_within_angstrom": 0.35}}, "in_the_top_angstrom_of_a_cell_of_the_bare_face": "2 N and 2 Al", "area_angstrom2": 80.2, "film_principal_strains": [0.0536, 0.034], "angle_as_laid_between_film_shortest_in_plane_bond_and_face_shortest_repeat_degrees": 19.8, "k_mesh": [5, 2, 1], "electron_barrier_with_HSE06_edges_eV": 2.64, "ceramic_HSE06_gap_on_its_mesh_eV": 5.63, "barrier_range_over_the_middle_atoms_eV": 0.22, "barrier_definition": "The bulk's HSE06 conduction edge, lined up on the electrostatic potential at the slab's middle atoms, less the slab's r²SCAN+rVV10 Fermi level. The range is the span of those atoms' line-ups. That span is between single sites of a thin, relaxed slab, and isn't the mean's error. In 173 test designs the innermost atoms alone moved the mean by at most about 0.25 eV.", "bulk_HSE06_and_r2SCAN_edges_seconds_on_16_CPUs": 20, "structure_relaxed_by_PET_MAD": {"cell_angstrom": [[-5.374, 0.0, 0.0], [0.0, -14.918, 0.0], [0.0, 0.0, 26.507]], "elements": ["Al", "Al", "Al", "Al", "Al", "Al", "N", "N", "N", "N", "N", "N", "Al", "Al", "Al", "N", "N", "N", "Al", "Al", "Al", "N", "N", "N", "Al", "Al", "Al", "N", "N", "N", "Al", "Al", "Al", "N", "N", "N", "Al", "Al", "Al", "Al", "Al", "Al", "N", "N", "N", "N", "N", "N", "Al", "Al", "Al", "Al", "Al", "Al", "N", "N", "N", "N", "N", "N", "Al", "Al", "Al", "N", "N", "N", "Al", "Al", "Al", "N", "N", "N", "Cr", "Cr", "Cr", "Cr", "Cr", "Cr", "Cr", "Cr", "Cr", "Cr", "Cr", "Cr", "Cr", "Cr", "Cr", "Cr", "Cr", "Cr", "Cr", "Cr", "Cr", "Cr", "Cr", "Cr", "Cr", "Cr", "Cr", "Cr", "Cr", "Cr", "Cr", "Cr", "Cr", "Cr", "Cr", "Cr", "Cr", "Cr", "Cr", "Cr", "Cr", "Cr", "Cr", "Cr", "Cr", "Cr", "Cr", "Cr"], "positions_angstrom": [[-0.736, -10.03, 5.665], [-0.736, -5.057, 5.665], [-0.736, -0.084, 5.665], [-4.64, -7.544, 5.665], [-4.64, -2.571, 5.665], [-4.64, -12.517, 5.665], [-0.895, -6.821, 5.5], [-0.895, -1.849, 5.5], [-0.895, -11.794, 5.5], [-4.481, -9.308, 5.5], [-4.481, -4.335, 5.5], [-4.481, -14.28, 5.5], [-3.575, -9.928, 6.987], [-3.575, -4.956, 6.987], [-3.575, -14.901, 6.987], [-3.582, -6.853, 7.018], [-3.582, -1.881, 7.018], [-3.582, -11.826, 7.018], [-1.8, -7.442, 6.987], [-1.8, -2.469, 6.987], [-1.8, -12.414, 6.987], [-1.794, -9.339, 7.019], [-1.794, -4.367, 7.019], [-1.794, -14.312, 7.019], [-0.896, -9.942, 8.59], [-0.896, -4.969, 8.59], [-0.896, -14.914, 8.59], [-0.896, -6.867, 8.59], [-0.896, -1.894, 8.59], [-0.896, -11.84, 8.59], [-4.479, -7.456, 8.59], [-4.479, -2.483, 8.59], [-4.479, -12.428, 8.59], [-4.479, -9.353, 8.59], [-4.479, -4.38, 8.59], [-4.479, -14.326, 8.59], [-3.565, -9.94, 10.129], [-3.601, -4.984, 10.136], [-3.582, -14.914, 10.118], [-1.801, -7.463, 10.122], [-1.814, -2.488, 10.106], [-1.768, -12.434, 10.125], [-3.597, -6.881, 10.176], [-3.598, -1.893, 10.138], [-3.556, -11.839, 10.165], [-1.773, -9.358, 10.155], [-1.815, -4.383, 10.134], [-1.788, -14.329, 10.169], [-0.858, -9.951, 11.704], [-0.944, -4.975, 11.692], [-0.899, -14.923, 11.728], [-4.497, -7.461, 11.752], [-4.526, -2.507, 11.661], [-4.399, -12.412, 11.754], [-0.91, -6.858, 11.686], [-0.909, -1.881, 11.663], [-0.818, -11.84, 11.667], [-4.451, -9.358, 11.706], [-4.542, -4.386, 11.689], [-4.491, -14.293, 11.669], [-3.53, -9.951, 13.226], [-3.681, -4.967, 13.248], [-3.624, -0.003, 13.153], [-3.627, -6.846, 13.315], [-3.618, -1.852, 13.132], [-3.417, -11.82, 13.35], [-1.827, -7.467, 13.172], [-1.869, -2.463, 13.131], [-1.632, -12.515, 13.171], [-1.76, -9.334, 13.222], [-1.914, -4.336, 13.154], [-1.785, -14.364, 13.334], [-4.734, -4.096, 15.463], [-6.335, -1.786, 15.478], [-8.321, -6.68, 15.3], [-4.674, -11.824, 15.05], [-6.387, -9.063, 15.049], [-8.146, -14.13, 15.309], [-7.099, -4.17, 15.053], [-3.951, -1.849, 15.032], [-5.414, -6.776, 15.161], [-7.541, -11.541, 15.304], [-3.96, -9.08, 15.583], [-5.715, -14.037, 15.08], [-6.474, -5.45, 17.037], [-8.266, -2.933, 17.056], [-4.789, -7.792, 17.1], [-6.496, -12.854, 17.026], [-8.264, -10.448, 17.084], [-4.715, -15.287, 17.03], [-5.588, -2.928, 17.134], [-7.451, -15.32, 17.041], [-3.74, -5.422, 17.077], [-5.609, -10.426, 17.011], [-7.354, -7.919, 17.032], [-3.863, -12.868, 17.002], [-4.704, -4.174, 18.924], [-6.495, -1.687, 18.924], [-8.286, -6.66, 18.924], [-4.704, -11.632, 18.924], [-6.495, -9.146, 18.924], [-8.286, -14.119, 18.924], [-7.391, -4.174, 18.924], [-3.808, -1.687, 18.924], [-5.599, -6.66, 18.924], [-7.391, -11.632, 18.924], [-3.808, -9.146, 18.924], [-5.599, -14.119, 18.924], [-6.495, -5.417, 21.007], [-8.286, -2.93, 21.007], [-4.704, -7.903, 21.007], [-6.495, -12.876, 21.007], [-8.286, -10.389, 21.007], [-4.704, -15.362, 21.007], [-5.599, -2.93, 21.007], [-7.391, -15.362, 21.007], [-3.808, -5.417, 21.007], [-5.599, -10.389, 21.007], [-7.391, -7.903, 21.007], [-3.808, -12.876, 21.007]]}, "structure_relaxed_by_DFT": {"cell_angstrom": [[-5.374, 0.0, 0.0], [0.0, -14.918, 0.0], [0.0, 0.0, 26.507]], "elements": ["Al", "Al", "Al", "Al", "Al", "Al", "N", "N", "N", "N", "N", "N", "Al", "Al", "Al", "N", "N", "N", "Al", "Al", "Al", "N", "N", "N", "Al", "Al", "Al", "N", "N", "N", "Al", "Al", "Al", "N", "N", "N", "Al", "Al", "Al", "Al", "Al", "Al", "N", "N", "N", "N", "N", "N", "Al", "Al", "Al", "Al", "Al", "Al", "N", "N", "N", "N", "N", "N", "Al", "Al", "Al", "N", "N", "N", "Al", "Al", "Al", "N", "N", "N", "Cr", "Cr", "Cr", "Cr", "Cr", "Cr", "Cr", "Cr", "Cr", "Cr", "Cr", "Cr", "Cr", "Cr", "Cr", "Cr", "Cr", "Cr", "Cr", "Cr", "Cr", "Cr", "Cr", "Cr", "Cr", "Cr", "Cr", "Cr", "Cr", "Cr", "Cr", "Cr", "Cr", "Cr", "Cr", "Cr", "Cr", "Cr", "Cr", "Cr", "Cr", "Cr", "Cr", "Cr", "Cr", "Cr", "Cr", "Cr"], "positions_angstrom": [[-0.736, -10.03, 5.665], [-0.736, -5.057, 5.665], [-0.736, -0.084, 5.665], [-4.64, -7.544, 5.665], [-4.64, -2.571, 5.665], [-4.64, -12.517, 5.665], [-0.895, -6.821, 5.5], [-0.895, -1.849, 5.5], [-0.895, -11.794, 5.5], [-4.481, -9.308, 5.5], [-4.481, -4.335, 5.5], [-4.481, -14.28, 5.5], [-3.575, -9.928, 6.987], [-3.575, -4.956, 6.987], [-3.575, -14.901, 6.987], [-3.582, -6.853, 7.018], [-3.582, -1.881, 7.018], [-3.582, -11.826, 7.018], [-1.8, -7.442, 6.987], [-1.8, -2.469, 6.987], [-1.8, -12.414, 6.987], [-1.794, -9.339, 7.019], [-1.794, -4.367, 7.019], [-1.794, -14.312, 7.019], [-0.896, -9.942, 8.59], [-0.896, -4.969, 8.59], [-0.896, -14.914, 8.59], [-0.896, -6.867, 8.59], [-0.896, -1.894, 8.59], [-0.896, -11.84, 8.59], [-4.479, -7.456, 8.59], [-4.479, -2.483, 8.59], [-4.479, -12.428, 8.59], [-4.479, -9.353, 8.59], [-4.479, -4.38, 8.59], [-4.479, -14.326, 8.59], [-3.578, -9.938, 10.125], [-3.592, -4.978, 10.135], [-3.583, -14.918, 10.121], [-1.799, -7.461, 10.128], [-1.803, -2.486, 10.118], [-1.772, -12.43, 10.132], [-3.595, -6.878, 10.171], [-3.589, -1.892, 10.126], [-3.56, -11.836, 10.149], [-1.79, -9.356, 10.138], [-1.807, -4.381, 10.12], [-1.791, -14.326, 10.162], [-0.896, -9.936, 11.708], [-0.926, -4.973, 11.687], [-0.899, -14.921, 11.736], [-4.498, -7.459, 11.758], [-4.503, -2.498, 11.675], [-4.417, -12.417, 11.734], [-0.905, -6.859, 11.676], [-0.891, -1.878, 11.659], [-0.829, -11.827, 11.66], [-4.49, -9.352, 11.674], [-4.528, -4.383, 11.667], [-4.496, -14.292, 11.655], [-3.56, -9.99, 13.149], [-3.625, -4.969, 13.194], [-3.584, -0.012, 13.118], [-3.645, -6.847, 13.342], [-3.569, -1.84, 13.114], [-3.448, -11.832, 13.298], [-1.844, -7.447, 13.169], [-1.852, -2.515, 13.119], [-1.656, -12.474, 13.176], [-1.839, -9.302, 13.195], [-1.894, -4.35, 13.113], [-1.778, -14.323, 13.333], [-4.646, -4.185, 15.518], [-6.439, -1.722, 15.508], [-8.237, -6.602, 15.354], [-4.734, -11.693, 15.071], [-6.382, -9.134, 15.084], [-8.273, -14.153, 15.376], [-7.284, -4.206, 15.162], [-3.816, -1.804, 15.103], [-5.497, -6.648, 15.22], [-7.476, -11.543, 15.423], [-3.784, -9.054, 15.516], [-5.674, -14.159, 15.086], [-6.49, -5.42, 17.382], [-8.276, -2.921, 17.407], [-4.722, -7.878, 17.398], [-6.498, -12.864, 17.335], [-8.311, -10.375, 17.4], [-4.699, -15.339, 17.361], [-5.586, -2.922, 17.43], [-7.418, -15.349, 17.392], [-3.767, -5.42, 17.409], [-5.622, -10.386, 17.342], [-7.344, -7.882, 17.364], [-3.867, -12.878, 17.334], [-4.711, -4.165, 19.438], [-6.502, -1.679, 19.438], [-8.294, -6.652, 19.438], [-4.711, -11.624, 19.438], [-6.502, -9.138, 19.438], [-8.294, -14.11, 19.438], [-7.398, -4.165, 19.438], [-3.815, -1.679, 19.438], [-5.606, -6.651, 19.438], [-7.398, -11.624, 19.438], [-3.815, -9.138, 19.438], [-5.606, -14.11, 19.438], [-6.502, -5.408, 21.52], [-8.294, -2.922, 21.52], [-4.711, -7.895, 21.52], [-6.502, -12.867, 21.52], [-8.294, -10.381, 21.52], [-4.711, -15.354, 21.52], [-5.606, -2.922, 21.52], [-7.398, -15.354, 21.52], [-3.815, -5.408, 21.52], [-5.606, -10.381, 21.52], [-7.398, -7.895, 21.52], [-3.815, -12.867, 21.52]]}, "run_times": ["search of a film's placings with PET-MAD (120 atoms): 92 s on 16 vCPUs (AMD EPYC).", "r²SCAN+rVV10 relaxation of a slab in our DFT code (120 atoms): 652 s on 60 vCPUs (AMD EPYC).", "r²SCAN+rVV10 relaxation of a slab in our DFT code, 4 runs (48 to 72 atoms): 52 to 326 s each on 16 vCPUs (AMD EPYC).", "r²SCAN+rVV10 levels of a slab in our DFT code (120 atoms): 99 s on 60 vCPUs (AMD EPYC)."]}